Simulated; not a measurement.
{"formula": "CsAgPb2Br6", "space_group": "R3", "property": "electric field gradients and quadrupole couplings", "method": {"name": "r²SCAN+rVV10", "program": "dft", "known_error": "In our tests on 74 crystals, 83 quadrupole couplings of various elements lay typically 10% from the measured ones, and within 25% four times in five, though small ones can be far off."}, "notes": ["The gradients are for atoms at rest. Vzz is the tensor's principal value of largest size. A coupling is the size of eQVzz/h, for the isotope's tabulated quadrupole moment Q (Stone, IAEA, INDC(NDS)-0833, 2021). A site's number counts its element's sites in the structure's order.", "Spin–orbit coupling is left out, which can move the gradients at and beside Pb. In our tests it moved some heavy elements' by next to nothing, and Bi's in Bi₂Se₃ by over half.", "We haven't compared a gradient at Pb1 and Pb2 with measurement, so the known error doesn't cover it.", "The remaining notes are on the crystal's structure and ground state.", "r²SCAN+rVV10 puts Cu's and Ag's filled d levels too high, so such a compound's gap is typically 1 to 2 eV too narrow, and can close.", "With spin–orbit coupling a gap in r²SCAN+rVV10 is usually too narrow, so it needn't be nearer the real one than the gap without."], "values": {"sites": {"Cs": {"Vzz_1e21_V_per_m2": 6.44, "asymmetry": 0.0, "isotope": "133Cs", "quadrupole_coupling_size_MHz": 0.534, "highest_NQR_line_MHz": 0.114}, "Ag": {"Vzz_1e21_V_per_m2": -0.34, "asymmetry": 0.05}, "Pb1": {"Vzz_1e21_V_per_m2": 0.68, "asymmetry": 0.01}, "Pb2": {"Vzz_1e21_V_per_m2": -1.58, "asymmetry": 0.01}, "Br1": {"Vzz_1e21_V_per_m2": -13.8, "asymmetry": 0.61, "Vzz_axis": "at 81° to its shortest bond (to Ag)", "isotope": "79Br", "quadrupole_coupling_size_MHz": 103, "highest_NQR_line_MHz": 54.7}, "Br2": {"Vzz_1e21_V_per_m2": 18.5, "asymmetry": 0.31, "Vzz_axis": "towards a neighbouring Pb", "isotope": "79Br", "quadrupole_coupling_size_MHz": 138, "highest_NQR_line_MHz": 70.0}}}, "structure": {"cell": {"a": 7.73, "c": 20.758}, "sites": [["Cs", "3a", 0, 0, 0], ["Ag", "3a", 0, 0, 0.4588], ["Pb", "3a", 0, 0, 0.2625], ["Pb", "3a", 0, 0, 0.7816], ["Br", "9b", 0.004, 0.3268, 0.527], ["Br", "9b", 0.013, 0.564, 0.0301]], "relaxed_in": "r²SCAN+rVV10", "starting_structure": "a calculated one from the Alexandria database"}, "ground_state": {"method": "r²SCAN+rVV10", "program": "dft", "energy_above_hull_meV_per_atom": 81, "magnetic_order": "none"}, "notes_on_the_results": {"notes": ["By Löwdin's projections, Br1's p orbital along the axis of Vzz holds 1.90 electrons, and the two across it 1.77 each on average; Br2's p orbital along the axis of Vzz holds 1.67 electrons, and the two across it 1.88 each on average. These counts move charge from anions to cations, so they compare only between sites with like neighbours, and to about 0.03 electron. In our tests such counts followed large changes of a gradient, but not always those of about 10%.", "The remaining notes are on the crystal's structure and ground state.", "The crystal's relaxation began in space group P1 with 10 atoms in the primitive cell, and ended within 0.03 Å of the higher symmetry of space group R3."]}, "run_times": {"this_property": ["r²SCAN+rVV10 single point with electric field gradients (10 atoms, 5×5×5 k-mesh): 29 s on 16 vCPUs (Intel Xeon).", "r²SCAN+rVV10 single point (10 atoms, 5×5×5 k-mesh): 11 s on 16 vCPUs (AMD EPYC).", "Together these used 11 vCPU-minutes."]}}